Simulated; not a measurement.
{"formula": "Cs2Cu3ZrF12", "space_group": "R-3m", "property": "surface energy and band edges", "of": {"face": "(0 1 -1 5)", "terminations": ["Cu, with 2 F at 0.32 Å beneath it as cut", "2 F, with 2 F at 0.61 Å and F at 0.86 Å beneath it as cut"]}, "method": {"name": "r²SCAN on a slab", "program": "dft"}, "notes": ["The cut breaks 13.6 Cs–F (3.14 to 3.60 Å) and 7.9 Cu–F (1.89 to 2.35 Å) bonds per nm², for the two new faces together.", "The slab's two sides differ, so its energy and stress are their means, and any pair of numbers is in the order of the terminations.", "The slab is bare and stoichiometric. A learned potential (PET-OMat) chose its cut.", "The remaining notes are on the crystal's structure and ground state.", "r²SCAN can choose the wrong magnetic order, or give one to a crystal that really has none."], "caution": "Some of these results are doubtful; see the notes after them.", "structure": {"cell": {"a": 7.138, "c": 20.57}, "sites": [["Cs", "6c", 0, 0, 0.396], ["Cu", "9d", 0.5, 0, 0.5], ["Zr", "3a", 0, 0, 0], ["F", "18h", 0.1299, 0.8701, 0.18], ["F", "18h", 0.1357, 0.8643, 0.9457]], "relaxed_in": "r²SCAN", "starting_structure": "a measured one from the Crystallography Open Database", "slab": {"atoms": 90, "thickness_A": 17.1, "surface_cell": {"a": 7.14, "b": 12.87, "gamma": 106.1}}}, "values": {"mean_surface_energy_J_per_m2": null, "ionisation_energy_eV": null, "electron_affinity_eV": null}, "ground_state": {"method": "r²SCAN", "program": "dft", "energy_above_hull_meV_per_atom": 3, "magnetic_order": "ferrimagnetic", "kind_of_order_is_decided_in_this_method": false}, "notes_on_the_results": {"notes": ["As cut, the slab has an electric field inside, from a polar cut or from charge that passes between its sides, and it wasn't relaxed. Another termination of this face needn't have one. Such a field tilts a slab's levels, and makes its energy depend on its thickness. So its figures are unreliable, and none is given as a value.", "The remaining notes are on the crystal's structure and ground state.", "The magnetic order is undecided, since the lowest states are too close to rank with confidence.", "The gap depends on the order: in r²SCAN and on the same k-points, another state, with opposed spins and no net moment, has a gap that is 0.17 eV wider.", "A non-collinear magnetic order, of which none was calculated, is likely to be lower.", "In its magnetic order, a distortion shifts atoms by up to 0.02 Å, which is averaged out in the structure that is given.", "Without a U, the gap in r²SCAN of a compound with moments on an open d shell can be several times too narrow."], "on_the_method": {"known_error": "None applies, since it gives no value."}}, "run_times": {"this_property": ["The learned potential PET-OMat, first guess at the structure, which DFT may not use (18 atoms): 12 s on 4 vCPUs (Intel Xeon).", "The learned potential PET-OMat, screening and relaxations of candidate slabs, 3 runs (at most 96 atoms): from 2.3 min (1 face) to 8.6 min (12 faces) on 16 vCPUs, summing to 13 min.", "r²SCAN single point, 13 runs (spin-polarised): from 26 s (18 atoms, 66 k-points) to 27 min (90 atoms, 40 k-points, cell with vacuum) on 16 vCPUs (Intel Xeon), summing to 79 min.", "r²SCAN single point, 2 runs (18 atoms, spin-polarised): 52 s (36 k-points) and 58 s (48 k-points) on 4 vCPUs (Intel Xeon).", "r²SCAN single point (144 atoms, 32 k-points, spin-polarised, cell with vacuum): 33 min on 32 vCPUs (Intel Xeon).", "r²SCAN relaxation in a fixed cell, 2 runs (spin-polarised, cell with vacuum, 5 steps): 1.7 min (36 atoms, 9 k-points) and 2.5 min (54 atoms, 16 k-points) on 16 vCPUs (Intel Xeon).", "r²SCAN single point with band energies (54 atoms, 16 k-points, bands at 13 k-points, spin-polarised, cell with vacuum): 3.4 min on 16 vCPUs (Intel Xeon).", "r²SCAN single point with band energies (18 atoms, 3×3×3 k-mesh, bands at 1 k-point, spin-polarised): 34 s on 4 vCPUs (Intel Xeon).", "HSE06 single point with band energies (18 atoms, 3×3×3 k-mesh, bands at 3 k-points, spin-polarised): 95 s on 16 vCPUs (Intel Xeon).", "HSE06 single point (36 atoms, 9 k-points, spin-polarised, cell with vacuum): 3.8 min on 16 vCPUs (Intel Xeon).", "Together these used 46 vCPU-hours.", "These runs were for 4 cuts of its faces together."]}}